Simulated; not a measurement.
{"formula": "Ni9GaAs2", "space_group": "P4/mmm", "property": "optical response and colour of a metal", "method": {"name": "r²SCAN", "program": "dft", "known_error": "In our tests on 21 metals, its reflectance near 633 nm missed the measured one by 4 percentage points in the median, but by 19 to 28 in copper, TiN and AuAl₂, and in an earlier test by 38 in VN."}, "notes": ["The spectrum is that of independent particles, without local fields or spin–orbit coupling. The free electrons' damping isn't calculated, but taken as 0.1 eV. The transitions between bands are smeared by 0.1 eV, and their lifetimes, which would smooth peaks and dips, are left out.", "A reflectance is a flat surface's at normal incidence, and the colour is that of its mirror reflection in daylight. They and ε are means over polarisations. The film is free-standing and has that mean ε, and the sunlight is AM1.5G. The sphere is far smaller than the wavelength, and a value for a range is a mean over photon energy.", "The lowest plasmon is taken as the first energy at which ε₁ rises through zero with an ε₂ under 2, or under 5 if that zero is sharp. The strongest peak of energy loss can lie far higher. Over 8 eV ε₁ often grazes zero, so the plasmon can be many eV wide, and another zero could have counted. Its energy hasn't been tested against measurement."], "structure": {"cell": {"a": 3.542, "c": 10.629}, "sites": [["Ni", "1a", 0, 0, 0], ["Ni", "2e", 0, 0.5, 0.5], ["Ni", "2g", 0, 0, 0.3361], ["Ni", "4i", 0, 0.5, 0.1682], ["Ga", "1c", 0.5, 0.5, 0], ["As", "2h", 0.5, 0.5, 0.3289]], "relaxed_in": "r²SCAN", "starting_structure": "a calculated one from the Alexandria database"}, "values": {"unscreened_plasma_energy_of_free_electrons_eV": 2.39, "least_unscreened_plasma_energy_over_polarisations_eV": 1.99, "polarisation_of_plasmon_and_onset": "across c", "lowest_plasmon_eV": 18.53, "interband_onset_eV": null, "reflectance_percent": {"450 nm": 55, "550 nm": 67, "633 nm": 72, "650 nm": 72}, "permittivity_at_633_nm": {"ε1": -18, "ε2": 27}, "interband_ε2": {"0.5 eV": 39, "0.75 eV": 34, "1 eV": 50, "1.25 eV": 72, "1.5 eV": 60, "2 eV": 25, "3 eV": 9.3, "5 eV": 9.5}, "plasmonic_quality_−ε1/ε2_at_633_nm": 0.65, "colour_CIELAB": {"L*": 86, "a*": 0, "b*": 10, "C*": 10}, "sunlight_absorbed_by_an_opaque_piece_percent": 35, "daylight_through_a_10_nm_film_percent": 21, "width_of_hyperbolic_range_eV": 0.0, "absorption_of_a_small_sphere_in_water_um2_per_um3": {"400 to 700 nm": 18, "700 to 1350 nm": 2.2}, "mean_interband_ε2_from_800_to_2500_nm": 52}, "ground_state": {"method": "r²SCAN", "program": "dft", "energy_above_hull_meV_per_atom": 37, "magnetic_order": "none"}, "notes_on_the_results": {"notes": ["The free electrons' plasma energy is 2.39 eV (2.6 across c and 2.0 along c). The plasmon is given for light polarised across c, where the crystal conducts best. That polarisation's ε₁ first rises through zero at 0.32 eV, but with an ε₂ of 45 that is too damped to count as a plasmon. The lowest zero that is sharp, or has little loss, is the plasmon at 18.53 eV.", "Up to 8 eV, the mean ε₂ of the transitions between bands has local peaks of 72 at 1.3 eV and 11 at 4.2 eV. For light polarised across c, the ε₂ of the transitions between bands is already over 1 at 0.3 eV, the lowest energy that is looked at, so no onset is given. A clear window, in which it stays under 1 just above the plasmon, is looked for only where the plasmon lies under 5 eV.", "The absorption of a small sphere of it in water has no strong, clear peak between 0.5 and 5 eV, but rises to 49 μm² per μm³ by 5 eV. The sphere's plasmon needs ε₁ near −3.5 and a small ε₂.", "From 4.25 eV to 4.76 eV, ε₁ is negative for one polarisation and positive for another, and that is the widest of several such stretches. But to count as hyperbolic it has to be larger in size than ε₂ in both, and no such range is 0.05 eV wide. Within that stretch it comes nearest at 4.39 eV, where ε is −0.79 + 10i across c and 0.82 + 10i along c."]}, "run_times": {"this_property": ["r²SCAN single point with independent-particle optics (12 atoms, 432 k-points, 196 bands, k·p interpolation between the k-points): 2.8 min on 4 vCPUs (AMD EPYC)."]}}